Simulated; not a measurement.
{"property": "energy of a planar fault", "host": "InP", "host_structure": "wurtzite", "fault": "I2 stacking fault on (0 0 0 1)", "series": ["The I2 stacking fault on (0 0 0 1) in wurtzite crystals", "Planar faults in wurtzite InP"], "definition": "The energy is the excess over the perfect crystal, for each unit of the fault's area. A negative energy means that the faulted crystal lies below the perfect one.", "method": "r²SCAN, with plane waves and PAW, in a periodic cell of 28 atoms with no vacuum, and one fault in its 48 Å. The stacking defines the structure, so none was searched for. The atoms and the cell relaxed along the normal, keeping the threefold symmetry. The plane waves faded out smoothly about a cutoff of 360 eV, with Gaussian smearing of 0.01 eV, and energies are taken to zero width. It was relaxed on 7×7×1 (generalised) k-points, and its energy is on 11×11×1 (generalised). The DFT code's search for lower electronic states ran on each final structure, and included magnetic ones. HSE06, PBEsol and LDA repeated it as single points on r²SCAN's structures, at 300, 300 and 300 eV. The structures were scaled by 0.995 for PBEsol and 0.986 for LDA, which brings the pure host to that functional's own volume. HSE06 took the coarser mesh, and its energies add r²SCAN's change from that to the finer one. TASK gave band edges alone. There is no spin–orbit coupling, and no vibration or temperature. Neighbours are listed out to 3.12 Å, or to 1.22 times the nearest one's distance if that is more.", "known_errors": "Against measured intrinsic, I2 and single Shockley faults in 20 semiconductors, the median error was 10% (6 mJ/m²) in r²SCAN, 11% in HSE06, 18% in PBEsol and 29% in LDA. r²SCAN missed by a factor of 1.7 to 4.6 in ZnO, where it was low, and in GaN, InN, BeO, ZnS and ZnSe, where it was high. Other stackings' energies weren't checked. Cells half as long again moved 14 faults' energies by 1.2 mJ/m² (0.5%) on average, and at most by 9 (2.5%).", "fault_energy_mJ_per_m2": {"r2SCAN": -21.6, "HSE06": -18.7, "PBEsol": -21.9, "LDA": -25.6}, "agreement": "The methods agree on the sign. They span 6.9, or 31% of their mean size.", "beyond_DFT": {"about": "The random-phase approximation on r²SCAN's orbitals, in the DFT code, for unrelaxed and evenly spaced layers in a cell of 16 atoms, on 8×8×2 k-points, at 570 eV with screening to 300. The estimate adds its difference from r²SCAN there to r²SCAN's relaxed energy. On 19 measured faults such estimates had a median error of 16% (4 mJ/m²), against about 10% for r²SCAN.", "in_that_cell_mJ_per_m2": {"r2SCAN": -21.1, "RPA": -19.1}, "RPA_estimate_mJ_per_m2": -19.7}, "band_edges": {"about": "These are one-electron levels of the repeated cell, with no exciton. Each shift is from the perfect crystal's edge, aligned by the atoms' potentials midway between faults, and a narrowing over the gap means that the bands overlap. r²SCAN looked for the edges at the crystal's valleys and along lines of the plane's zone, and the other functionals took its best k-points, which are in the cell's first two reciprocal vectors. A share is a level's within 8 Å of a fault's middle, where 36% of the atoms lie. A level that the fault binds weakly or repels depends on the faults' spacing, and on the field that their steps of potential leave between them. A shift away from the gap comes from the repetition, and a lone fault has none. Against 12 measured falls of an exciton's energy at stacking faults, HSE06's narrowing had a median error of 23% (0.03 eV). It was within 15% for six of seven faults in 4H-SiC and 78% too large for the (4,1) fault, and 31 to 52% too small in GaN, ZnO and GaAs. Other boundaries' levels weren't checked. Cells half as long again moved five narrowings by 0.02 eV (14%) on average, and more than doubled 3C-SiC's, which is polar.", "HSE06": {"perfect_gap_eV": 1.416, "narrowing_eV": 0.013, "last_filled_level": {"shift_eV": -0.004, "share_near_a_fault": 0.26, "k_in_the_plane": [0.0, 0.0]}, "first_empty_level": {"shift_eV": -0.017, "share_near_a_fault": 0.4, "k_in_the_plane": [0.0, 0.0]}}, "r2SCAN": {"perfect_gap_eV": 1.1, "narrowing_eV": 0.014, "last_filled_level": {"shift_eV": -0.004, "share_near_a_fault": 0.27, "k_in_the_plane": [0.0, 0.0]}, "first_empty_level": {"shift_eV": -0.017, "share_near_a_fault": 0.4, "k_in_the_plane": [0.0, 0.0]}}, "TASK": {"perfect_gap_eV": 1.904, "narrowing_eV": 0.019, "last_filled_level": {"shift_eV": -0.003, "share_near_a_fault": 0.28, "k_in_the_plane": [0.0, 0.0]}, "first_empty_level": {"shift_eV": -0.022, "share_near_a_fault": 0.42, "k_in_the_plane": [0.0, 0.0]}}, "agreement_on_the_narrowing": "The methods agree on the sign. They span 0.006, or 39% of their mean size."}, "rise_in_an_electron's_potential_energy_across_the_fault_towards_the_cation_face_eV": {"r2SCAN": -0.032, "HSE06": -0.038, "PBEsol": -0.024, "LDA": -0.018}, "at_the_fault_r2SCAN": {"energy_for_each_cell_of_the_plane_meV": -20.3, "area_of_that_cell_ang2": 15.05, "on_the_coarser_mesh_mJ_per_m2": -21.4, "expansion_along_the_normal_ang": -0.018, "before_relaxing_mJ_per_m2": -21.2, "layers_by_cubic_or_hexagonal_stacking": "hhhhhhcchhhhhh", "nearest_inequivalent_atoms": [{"element": "P", "height_ang": -3.84, "stacking": "hexagonal", "neighbours_ang": "3 In at 2.554, 1 In at 2.564", "bader_charge_e": -0.98}, {"element": "In", "height_ang": -2.99, "stacking": "cubic", "neighbours_ang": "4 P at 2.555", "bader_charge_e": 0.98}, {"element": "P", "height_ang": -0.43, "stacking": "cubic", "neighbours_ang": "4 In at 2.556", "bader_charge_e": -0.98}, {"element": "In", "height_ang": 0.43, "stacking": "cubic", "neighbours_ang": "4 P at 2.556", "bader_charge_e": 0.98}, {"element": "P", "height_ang": 2.98, "stacking": "cubic", "neighbours_ang": "4 In at 2.556", "bader_charge_e": -0.98}, {"element": "In", "height_ang": 3.84, "stacking": "hexagonal", "neighbours_ang": "3 P at 2.556, 1 P at 2.564", "bader_charge_e": 0.98}]}, "perfect_crystal_r2SCAN": {"space_group": "P6_3mc (186)", "unstrained_cell_to_which_the_indices_refer": {"a_ang": 4.169, "b_ang": 4.169, "c_ang": 6.846, "alpha": 90.0, "beta": 90.0, "gamma": 120.0}, "bulk_modulus_at_fixed_shape_and_sites_GPa": 68, "unstrained_gap_eV": 1.1, "atoms": [{"element": "P", "neighbours_ang": "3 In at 2.556, 1 In at 2.564", "bader_charge_e": -0.98}, {"element": "In", "neighbours_ang": "3 P at 2.556, 1 P at 2.564", "bader_charge_e": 0.98}]}, "structure_r2SCAN": {"space_group": "R3m (160)", "cell_ang": [[4.169, 0.0, 0.0], [2.084, 3.61, 0.0], [-2.084, -1.203, 47.901]], "atoms_ang": ["In 0.000 0.000 0.009", "P 0.000 0.000 2.573", "In 4.169 2.407 3.432", "P 4.169 2.407 5.996", "In 0.000 0.000 6.855", "P 0.000 0.000 9.418", "In 4.169 2.407 10.278", "P 4.169 2.407 12.841", "In 0.000 0.000 13.700", "P 0.000 0.000 16.264", "In 4.169 2.407 17.123", "P 4.169 2.407 19.687", "In 0.000 0.000 20.543", "P 0.000 0.000 23.100", "In 2.084 1.203 23.956", "P 2.084 1.203 26.513", "In 4.169 2.407 27.373", "P 4.169 2.407 29.937", "In 2.084 1.203 30.796", "P 2.084 1.203 33.359", "In 4.169 2.407 34.219", "P 4.169 2.407 36.782", "In 2.084 1.203 37.642", "P 2.084 1.203 40.205", "In 4.169 2.407 41.064", "P 4.169 2.407 43.628", "In 2.084 1.203 44.487", "P 2.084 1.203 47.051"]}, "run_times": ["r²SCAN relaxation of the perfect crystal, in the DFT code (4 atoms): 10 s on 8 vCPUs (AMD EPYC).", "r²SCAN relaxation of a fault, with single points of it and of the perfect crystal, in the DFT code (28 atoms): 149 s on 16 vCPUs (AMD EPYC 9755).", "HSE06 single points on r²SCAN's structures, in the DFT code (28 atoms): 442 s on 16 vCPUs (Intel Xeon).", "PBEsol search for the perfect crystal's volume, in the DFT code (4 atoms): 5 s on 8 vCPUs (AMD EPYC).", "PBEsol single points on r²SCAN's structures, in the DFT code (28 atoms): 64 s on 16 vCPUs (AMD EPYC).", "LDA search for the perfect crystal's volume, in the DFT code (4 atoms): 5 s on 8 vCPUs (AMD EPYC).", "LDA single points on r²SCAN's structures, in the DFT code (28 atoms): 72 s on 16 vCPUs (AMD EPYC).", "TASK single points on r²SCAN's structures, in the DFT code (28 atoms): 218 s on 16 vCPUs (Intel Xeon).", "r²SCAN single points with the RPA's energy, on short unrelaxed cells, in the DFT code (16 atoms): 111 s on one H100."]}